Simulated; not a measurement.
{"formula": "Mg3CdTe4", "space_group": "P-43m", "property": "surface energy and band edges", "of": {"face": "(1 1 0)", "terminations": ["Mg2Te2, with MgCdTe2 at 2.28 Å beneath it as cut", "MgCdTe2, with Mg2Te2 at 2.28 Å beneath it as cut"]}, "method": {"name": "r²SCAN+rVV10 on a slab, with HSE06 for the band edges that are marked so", "program": "dft", "known_error": "In our tests on ten faces, ionisation energies were on average 0.4 eV off in HSE06 and 0.8 in r²SCAN, and up to 1.1 and 1.7 too low (MgO), and seven faces' affinities 0.3 and 0.4 eV off on average, and up to 0.9 and 1.2; the surface energy is untested."}, "notes": ["The cut breaks 5.1 Mg–Te (2.79 Å) and 1.7 Cd–Te (2.83 Å) bonds per nm², for the two new faces together.", "The slab's two sides differ, so its energy and stress are their means, and any pair of numbers is in the order of the terminations.", "The slab is bare and stoichiometric. A learned potential (PET-OMat) chose its cut and starting positions, from which r²SCAN+rVV10 relaxed it, with its middle held. A reconstruction may have been missed.", "The remaining notes are on the crystal's structure and ground state.", "The gap in r²SCAN+rVV10 is typically 20 to 30% too narrow, by our tests.", "With spin–orbit coupling a gap in r²SCAN+rVV10 is usually too narrow, so it needn't be nearer the real one than the gap without."], "structure": {"cell": {"a": 6.458}, "sites": [["Mg", "3c", 0, 0.5, 0.5], ["Cd", "1a", 0, 0, 0], ["Te", "4e", 0.253, 0.253, 0.253]], "relaxed_in": "r²SCAN+rVV10", "starting_structure": "an ordered model of a disordered alloy, made by putting other elements into a structure from the Materials Project or the Crystallography Open Database and relaxing it with the learned potential PET-OMat", "slab": {"atoms": 40, "thickness_A": 22.8, "surface_cell": {"a": 6.46, "b": 9.13, "gamma": 90.0}}}, "values": {"mean_surface_energy_J_per_m2": 0.45, "ionisation_energy_eV": [5.96, 6.07], "electron_affinity_eV": [3.55, 3.66], "ionisation_energy_hse06_eV": [6.19, 6.29], "electron_affinity_hse06_eV": [3.43, 3.54], "mean_tensile_surface_stress_averaged_over_directions_N_per_m": 0.2, "outer_atoms_move_out_from_slab_middle_A": [{"Te": 0.21, "Mg": -0.52}, {"Mg": -0.53, "Cd": -0.58, "Te": 0.2}]}, "ground_state": {"method": "r²SCAN+rVV10", "program": "dft", "energy_above_hull_meV_per_atom": 2, "magnetic_order": "none"}, "notes_on_the_results": {"notes": ["The values leave out spin–orbit coupling, which takes the crystal's gap from 2.41 to 2.15 eV, and can move both band edges."]}, "run_times": {"this_property": ["The learned potential PET-OMat, first guess at the structure, which DFT may not use (8 atoms): 7 s on 4 vCPUs (Intel Xeon).", "The learned potential PET-OMat, screening and relaxations of candidate slabs, 3 runs (at most 128 atoms): from 74 s (1 face) to 3.6 min (9 faces) on 16 vCPUs (AMD EPYC), summing to 6.5 min.", "r²SCAN+rVV10 single point, 10 runs (cell with vacuum): from 12 s (32 atoms, 2 k-points) to 62 s (48 atoms, 8 k-points) on 16 vCPUs (AMD EPYC), summing to 5.1 min.", "r²SCAN+rVV10 single point, 8 runs: from 10 s (8 atoms, 72 k-points) to 27 s (24 atoms, 4 k-points, cell with vacuum) on 4 vCPUs, summing to 2.0 min.", "r²SCAN+rVV10 relaxation in a fixed cell, 8 runs (cell with vacuum): from 12 s (16 atoms, 9 k-points, 4 steps) to 91 s (48 atoms, 6 k-points, 6 steps) on 16 vCPUs (AMD EPYC), summing to 4.9 min.", "r²SCAN+rVV10 single point with band energies, 4 runs (cell with vacuum): from 19 s (24 atoms, 16 k-points, bands at 11 k-points) to 2.2 min (48 atoms, 8 k-points, bands at 17 k-points) on 16 vCPUs (AMD EPYC), summing to 4.1 min.", "r²SCAN+rVV10 single point with band energies (8 atoms, 32 k-points, bands at 1 k-point): 7 s on 4 vCPUs (AMD EPYC).", "HSE06 single point (8 atoms, 32 k-points): 7 s on 16 vCPUs (AMD EPYC).", "HSE06 single point, 4 runs (cell with vacuum): from 89 s (16 atoms, 4 k-points) to 6.4 min (24 atoms, 4 k-points) on 16 vCPUs (AMD EPYC), summing to 15 min.", "Together these used 9.6 vCPU-hours.", "These runs were for 4 cuts of its faces together."]}}